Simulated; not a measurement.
{"property": "migration barrier of a dopant or an impurity", "host": "TiO2", "host_structure": "anatase", "guest": "K", "defect": "interstitial K", "charge": 1, "unpaired_electrons": 0, "choice_of_charge": "Only this charge was tried. It needn't be the stable one at a given Fermi level.", "definition": "The highest point of the lowest path that was found on which the guest can travel without end in at least one direction, counted from the defect's lowest form (a form is a relaxed local minimum), at a fixed charge and spin. As for diffusion in equilibrium, the path needn't pass through that form, though a guest that starts there has to get out of it first. The guest may take a host atom's site while that atom stays beside it (within 3.3 Å for the lowest form, unless the path has a lower one, and about 4.7 Å on the way, or 0.3 Å more in the larger cell). It leaves out the energy to form the defect, and any trapping at others.", "method": "Plane-wave PAW DFT in our DFT code, on the host's r²SCAN lattice, with the supercell fixed and all atoms free. Forms were relaxed from many starts and joined by climbing-image elastic bands, in r²SCAN at 420 eV, in 96 sites with one mean-value k-point. The search then went on from its low forms and hops in 216 sites with one mean-value k-point. In all it took 65 relaxations and 44 bands in r²SCAN. r²SCAN's barrier is from single points on the deciding structures, at 520 eV with 2×2×2 k-points. HSE06's adds to each of those the change from r²SCAN to HSE06 in the 96-site cell, where both relaxed the forms and the bands. HSE06 had no search of its own. The barrier has no spin polarisation. Single points at 420 eV, with the searches' k-points, then tested the lowest form and the highest saddle against r²SCAN's triplet and, if that lay under 2.5 eV above, against a start with opposite spins. Warnings about magnetism can come from those. A charged cell has a uniform background, and no correction, which would nearly cancel in a barrier. There is no zero-point, thermal, spin–orbit or added dispersion term.", "known_errors": "Against measured barriers of interstitials, r²SCAN missed 13 in covalent semiconductors, mostly silicon, by 0.11 eV on average (at worst 0.75 too low); 5 of H, Li and He in TiO₂, SnO₂ and In₂O₃ by 0.42 eV on average (at worst 1.15 too low); and 10 loosely measured ones, most in nitrides, by 0.43 eV on average (at worst 1.15 too low). HSE06 did about as well. None was of a halogen or in HfO₂, ZrO₂ or Al₂O₃, and a measured barrier can include trapping or be along a harder direction. The search can miss a lower form or path. A second one, with other random starts and twice the effort, moved 3 of 97 barriers by over 0.1 eV. VASP, on the same structures, came within 0.02 eV of 18 r²SCAN barriers of closed-shell defects in hosts with a gap, on average, and 0.11 at worst.", "migration_barrier_eV": {"r2SCAN": 0.77, "HSE06": 0.71}, "r2SCAN_barrier_is_for_travel": "in all three dimensions", "directions": {"about": "These are r²SCAN's as relaxed, and those by extent count from form A. Directions and planes are in the conventional cell, and stand for their equivalents, which together may span more dimensions than one path does. All but the lowest had a lighter search, and so are upper bounds.", "r2SCAN_barriers_by_extent_of_travel_eV": {"in all three dimensions": 0.78}}, "path": {"about": "Structures and energies here are r²SCAN's as relaxed, before the final single points, and energies count from form A. A letter stands for all of a form's copies by symmetry, and a hop may be taken either way. Up to five of the lowest forms are listed, with those on the path. Other atoms than those named may lie well off their sites.", "forms": {"A": {"r2SCAN_energy_eV": 0.0, "is": "K between the sites. Nearest to the guest are 5 O at 2.27 to 2.36 Å, 2 Ti at 2.74 Å and 4 O at 2.78 to 2.79 Å."}, "B": {"r2SCAN_energy_eV": 0.66, "is": "K between the sites, with a displaced Ti atom 3.2 Å from it. Nearest to the guest are 2 O at 2.29 to 2.32 Å and 4 O at 2.58 to 2.77 Å."}, "C": {"r2SCAN_energy_eV": 0.74, "is": "K between the sites, with a displaced Ti atom 3.3 Å from it. Nearest to the guest are 8 O at 2.29 to 2.80 Å and 1 Ti at 2.74 Å."}}, "hops": [{"hop": 1, "between": ["A", "A"], "largest_moves": "K by 2.0 Å", "r2SCAN_energies_along_it_eV": [0.0, 0.29, 0.78, 0.45, 0.11, 0.0], "is_the_highest": true}], "a_sequence_of_hops_that_repeats": [1], "at_the_highest_saddle": "Nearest to the guest are 6 O at 2.22 to 2.41 Å and 4 Ti at 2.72 Å."}, "r2SCAN_as_relaxed_by_sites_in_the_supercell_eV": {"96": 0.75, "216": 0.78, "96, for the larger cell's form and saddle": 0.76}, "structures": {"about": "The cells are the host's r²SCAN ones. The atoms are those within 4.5 Å of the guest, in Å from it, as r²SCAN relaxed them. The saddle needn't lie beside the lowest form.", "space_group": "I4_1/amd (141)", "conventional_cell_ang": [[3.778, 0.0, 0.0], [0.0, 3.778, 0.0], [0.0, 0.0, 9.583]], "supercell_ang": [[0.0, 11.334, -9.583], [-11.334, 0.0, -9.583], [-11.334, 0.0, 9.583]], "lowest_form": ["K 0.00 0.00 0.00", "O 0.00 0.00 2.27", "O 2.21 0.00 -0.71", "O -2.21 0.00 -0.72", "O 0.00 1.96 -1.30", "O 0.00 -1.96 -1.30", "Ti -2.03 0.00 1.84", "Ti 2.03 0.00 1.83", "O -1.84 1.76 1.12", "O -1.84 -1.76 1.12", "O 1.84 1.76 1.12", "O 1.84 -1.77 1.12", "Ti -2.04 1.88 -0.93", "Ti -2.04 -1.88 -0.93", "Ti 2.04 1.88 -0.93", "Ti 2.04 -1.88 -0.92", "O 0.00 0.00 -3.60", "Ti 0.00 1.92 -3.19", "Ti 0.00 -1.92 -3.19", "O 1.94 1.91 -2.86", "O -1.94 1.91 -2.86", "O 1.94 -1.91 -2.86", "O -1.94 -1.91 -2.86", "Ti 0.00 0.00 4.09", "O 1.97 0.00 3.69", "O -1.97 0.00 3.70", "O 0.00 3.70 1.99", "O 0.00 -3.70 1.99", "O -1.92 3.75 -0.38", "O -1.92 -3.75 -0.38", "O 1.92 3.75 -0.38", "O 1.92 -3.75 -0.38", "O -3.84 0.00 2.05", "O 3.84 0.00 2.05", "Ti -1.87 3.71 1.57", "Ti -1.87 -3.71 1.57", "Ti 1.88 3.71 1.57", "Ti 1.88 -3.71 1.57"], "highest_saddle": ["K 0.00 0.00 0.00", "O 0.00 -1.25 1.83", "O 0.00 1.25 -1.83", "O -2.06 0.89 0.86", "O -2.06 -0.89 -0.86", "O 2.06 0.89 0.86", "O 2.06 -0.89 -0.86", "Ti -2.12 -1.00 1.37", "Ti 2.12 1.00 -1.37", "Ti -2.12 1.00 -1.37", "Ti 2.12 -1.00 1.37", "O 0.00 2.66 1.58", "O 0.00 -2.66 -1.58", "O -1.96 -2.80 0.77", "O -1.96 2.80 -0.77", "O 1.96 -2.80 0.77", "O 1.96 2.80 -0.77", "Ti -1.91 2.75 1.22", "Ti -1.91 -2.75 -1.22", "Ti 1.91 -2.75 -1.22", "Ti 1.91 2.75 1.22", "Ti 0.00 -0.99 3.61", "Ti 0.00 0.99 -3.61", "O -1.98 0.93 -3.25", "O -1.98 -0.93 3.25", "O 1.98 -0.93 3.25", "O 1.98 0.93 -3.25", "O 0.00 0.91 4.01", "O 0.00 -0.91 -4.01", "O -3.89 -1.03 1.65", "O -3.89 1.03 -1.65", "O 3.89 1.03 -1.65", "O 3.89 -1.03 1.65"]}, "warnings_in_any_run_including_those_set_aside": {"cutoff_below_recommended": "The cutoff of 420 eV is below the recommended 500 eV.", "barrier_in_doubt": "The path is highest at an end point, so it has no barrier, to the accuracy of force_tolerance.", "lost_moment": "An atom or the cell lost its initial magnetic moment."}, "run_times": ["a first look at one charge, with several r²SCAN relaxations side by side, in our DFT code (97 atoms): 163 s on 16 vCPUs (AMD EPYC).", "a stretch of the search, which is many r²SCAN relaxations and elastic bands, in our DFT code, 2 runs (97 to 217 atoms): 1,735 to 3,856 s each on 16 vCPUs (AMD EPYC).", "r²SCAN single point, in our DFT code, 2 runs (97 atoms): 23 to 26 s each on 16 vCPUs (AMD EPYC).", "r²SCAN single point, at the higher cutoff and on the finer mesh, in our DFT code, 2 runs (217 atoms): 195 to 215 s each on 16 vCPUs (AMD EPYC).", "relaxations in r²SCAN and then in HSE06, in our DFT code (97 atoms): 116 s on 16 vCPUs (AMD EPYC).", "elastic bands in r²SCAN and then in HSE06, with their ends' relaxations, in our DFT code (97 atoms): 274 s on 16 vCPUs (AMD EPYC).", "HSE06 single point, in our DFT code (97 atoms): 79 s on 16 vCPUs (AMD EPYC).", "r²SCAN single points that test a closed shell against spin-polarised states, in our DFT code, 3 runs (97 to 217 atoms): 55 to 297 s each on 16 vCPUs (AMD EPYC)."]}